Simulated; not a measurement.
{"formula": "AgCuCdSiTe4", "space_group": "I-4", "property": "point defect", "of": {"defect": "P on Si's site"}, "method": {"name": "r²SCAN+rVV10 supercell at one k-point, searched from several starting structures in PBEsol, corrected for its size, and set against HSE06's band edges", "program": "VASP 6.6.1, with our DFT code for the band edges and the permittivity, and pydefect 0.10.1 for the correction", "known_error": "Twenty donors' levels were 0.15 eV from measured ones on average, but the seven deeper than 0.1 eV were 0.4 off and the worst 1.4; formation energies were 0.5 eV off for Schottky and Frenkel pairs, nearly all in halides, and a like calculation of neutral oxygen vacancies was 0.8 eV off."}, "notes": ["Charges from +1 to −1 were calculated, in a supercell of 48 atoms whose images lie 11.5 Å apart. There, at one mean-value k-point, away from Γ, VASP relaxed eight defect structures with PBEsol, and then, with r²SCAN+rVV10, the best at each charge that the defect held. A relaxation stops, often at its first step in the second functional, once it is predicted to gain under 4 meV more in the first or 8 meV in the second, and that gain is counted. One that runs out of steps may have up to 50 meV left. The size correction (after Kumagai and Oba) uses a static permittivity of 11.9 to 12.7 by axis.", "Only the nearest neighbours are listed, so longer bonds may be left out.", "The remaining notes are on the crystal's structure and ground state.", "r²SCAN+rVV10 puts Cu's and Ag's filled d levels too high, so such a compound's gap is typically 0.6 to 1.1 eV too narrow, and can close.", "With spin–orbit coupling a gap in r²SCAN+rVV10 is usually too narrow, so it needn't be nearer the real one than the gap without."], "caution": "Some of these results are doubtful; see the notes after them.", "values": {"host_band_gap_eV": 1.16, "stable_charges": [1, 0, -1], "transition_levels": [{"charges": "+1/0", "above_valence_band_eV": 0.58, "below_conduction_band_eV": 0.58}, {"charges": "0/-1", "above_valence_band_eV": 0.97, "below_conduction_band_eV": 0.2}], "formation_energy_with_fermi_level_at_valence_band_top_eV": {"+1": 0.91, "0": 1.49, "-1": 2.45}, "formation_energy_with_fermi_level_in_mid_gap_eV": 1.49, "growth_for_these_energies": {"favours_the_defect": "most", "chemical_potentials_from_elements_at_0_K_eV": {"P": -0.32, "Si": -0.23}, "in_equilibrium_with": ["the phases into which the crystal would decompose, in its place", "solid CdTe from the Materials Project", "solid SiTe₂ (structure by analogy)", "solid Ag₈SiTe₆ from Alexandria", "solid Cu₃SiTe₄ from Alexandria", "solid CuSi₂P₃ from Alexandria"]}, "unpaired_electrons": {"+1": 0, "0": 1, "-1": 0}, "capture_of_a_carrier": {"charge_before": 1, "captures": "electron", "zero_phonon_line_eV": 0.58, "relaxation_energy_eV": 0.14, "mean_phonon_energy_meV": 17, "huang_rhys_factor": 8.7, "classical_barrier_to_nonradiative_capture_eV": 0.33, "emission_peak_if_radiative_eV": 0.44, "emission_width_at_300_K_eV": 0.21}}, "structure": {"cell": {"a": 6.231, "c": 12.021}, "sites": [["Ag", "2a", 0, 0, 0], ["Cu", "2b", 0, 0, 0.5], ["Cd", "2c", 0, 0.5, 0.25], ["Si", "2d", 0, 0.5, 0.75], ["Te", "8g", 0.2151, 0.2581, 0.6214]], "relaxed_in": "r²SCAN+rVV10", "starting_structure": "a calculated one from the Open Quantum Materials Database"}, "ground_state": {"method": "r²SCAN+rVV10", "program": "our DFT code", "energy_above_hull_meV_per_atom": 12, "magnetic_order": "none"}, "notes_on_the_results": {"notes": ["Aligned by the mean electrostatic potential, HSE06's valence-band top lies 0.37 eV below r²SCAN+rVV10's, and its conduction-band bottom 0.15 eV above r²SCAN+rVV10's, whose gap is 0.64 eV with the supercell's settings. These values leave out spin–orbit coupling, which narrows the ground state's gap by 0.18 eV. Unless it is said below, a deep level stays put while those edges move, so its depth changes by that edge's shift.", "At a charge of +1, it has 4 Te at 2.54 Å, where Si had 4 Te at 2.54 Å. At a charge of 0, with one unpaired electron and 69% of the atoms' spin on four Te and one P, it has 4 Te at 2.61 Å, where Si had 4 Te at 2.54 Å. At a charge of −1, it has 4 Te at 2.66 Å, where Si had 4 Te at 2.54 Å.", "These energies put the crystal 12 meV per atom above its competing phases of other formulas, which is within the functional's error, so it is taken as level with them, which narrows the chemical potentials' range or fixes them.", "At a charge of +1 the defect can capture an electron from the conduction-band bottom, which frees 0.58 eV. The atoms then move, by 2.4 amu^½ Å in mass-weighted distance, and give 0.14 eV to phonons, so the emission peaks at 0.44 eV. Of that relaxation, 0.03 eV is the correction for the cell's size, mostly for the ions' polarisation beyond it. The motion and its forces are only those within the cell. By the forces that set off that motion, the phonons' mean energy is 17 meV, and so the Huang–Rhys factor is 8.7. That makes the band 0.12 eV wide at half its height in the cold, and 0.21 eV at 300 K. The two states' parabolas cross 0.33 eV up, which is the classical barrier to capture without light. Any error in HSE06's gap passes into these energies. Stiff modes rule the phonons' mean energy, so the Huang–Rhys factor is a lower bound. In our tests in GaN, this method's emission peaks were 0.15 to 0.9 eV too low.", "Not every starting structure settled in the search for a distortion that traps an electron at a charge of +1, so a lower state at a charge of 0 may have been missed."]}, "run_times": {"this_property": ["Our DFT code, r²SCAN single point, 2 runs (8 atoms): 13 s (36 k-points) and 16 s (200 k-points) on 4 vCPUs.", "Our DFT code, r²SCAN single point with band energies, 3 runs (8 atoms): from 21 s (5×5×5 k-mesh, bands at 3 k-points) to 62 s (5×5×5 k-mesh, bands at 87 k-points) on 4 vCPUs (Intel Xeon), summing to 1.8 min.", "Our DFT code, HSE06 single point with band energies (8 atoms, 75 k-points, bands at 1 k-point): 65 s on 16 vCPUs (AMD EPYC).", "Our DFT code, HSE06 single point (8 atoms, 75 k-points): 52 s on 16 vCPUs (AMD EPYC).", "Our DFT code, r²SCAN DFPT Γ-point phonons, permittivity and Born charges with their ground state (8 atoms, 200 k-points, further k-points of its own for the field's response): 1.9 min on 16 vCPUs (AMD EPYC).", "pydefect, finite-size charge corrections, 9 runs: 2 to 3 s each on 4 vCPUs (AMD EPYC), summing to 23 s.", "Its runs, timed or not, include those on the perfect crystal, and any on an element, but not those behind its hull of competing phases."]}}